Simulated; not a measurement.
{"material": "KAu5", "space_group": "P6/mmm (191)", "method": "Plane-wave PAW DFT in our DFT code, on a perfect, fully ordered crystal, which may really be disordered, or stable only at another pressure or temperature. The main method, r²SCAN, relaxed it at 0 K within its space group, and searched its primitive cell for a lower electronic or magnetic state. Its Fermi surface is in r²SCAN, PBEsol, LAK (the meta-GGA of Lebeda, Aschebrock and Kümmel), HSE06 and r²SCAN with spin–orbit coupling, all from that structure and any moments, with no further search. Spin–orbit coupling is left out unless it's named. The interpolated bands were cut into sheets at a row of energies, for a thermal mean at 295 K, and Chambers's formula was summed over the electrons' semiclassical orbits on them, without magnetic breakdown. Except in any section on phonons, the scattering isn't calculated. Every state is assumed to have either the same mean free path λ or the same relaxation time, whose size then cancels from the weak-field Hall coefficient. In r²SCAN with spin–orbit coupling the sheets are the program's coarser ones, since the run with the usual ones failed. The Hall tensors for assumed scattering in r²SCAN with spin–orbit coupling, at 295 K, and any bands' parts of them, come instead from further runs, in which our own code summed the weak-field limit of Chambers's formula over the sheets' triangles, with no orbits. Those sheets were cut at the usual accuracy, though in r²SCAN with spin–orbit coupling without the program's optional refinement.", "definitions": "The Hall tensor R is that of E = (R B) × J, and is negative for electrons. Its mean is a third of its trace. The Hall density is 1/|eR|, from that mean, and counts the carriers only for a single round pocket. ρλ is the resistivity times an equal path, and its mean is that of the mean conductivity. The Hall mobility is the size of the mean R over the mean resistivity, so in an anisotropic metal it mixes directions. It's left out where the anisotropy is extreme, or puts it above the mobility for every choice of axes. The ballistic conductance is per area of the named plane. x lies along a, y in the plane of a and b, and z at right angles to both.", "tests": "Our tests, as shares of a Hall tensor's largest component (or of 0.5e-10 m³/C, if that is more), for assumed scattering: in the main method, finer meshes and sheets moved about 4,000 metals' tensors at 0 K by a median 0.3%, about one in 100 by over 10%, and the worst by 56%. Our own sum over the triangles stands in for the orbits where the usual sheets failed, where ρλ differs over tenfold between directions, or where the tensors at 0 and 295 K lie very far apart. In PBEsol, VASP with BoltzTraP2 repeated 131 cells of up to 8 atoms within a median 2.5% for equal paths and 5% for equal times, though a tenth were over about 20% off, and the worst 73%. The finer settings moved the mean transverse magnetoresistance at 100 T nm by a median 0.3% of itself and up to 20%, where it's over 0.001%. HSE06's k-mesh is twice as coarse as the others', and neither it nor the phonons' meshes were tested.", "lab_check": "Our Hall coefficients missed their lab check, which was fixed beforehand for equal paths. In 15 nonmagnetic compounds at room temperature, two of them silicides and none an aluminide, the main method's differed from the measured ones by a median 59%, with one sign wrong, and 5 of 14 elements' signs were wrong too. For equal times the compounds' differed by 57%, with no sign wrong. With the phonons' own scattering they differed by 39%, with no sign wrong, in the 14 that gave a value. Most of the measurements are of films or were read off figures, and three doubtful ones were left out. Other studies of three of our worst misses, which we looked for only afterwards, differ from those used by up to tenfold and lie nearer to ours, so these figures may overstate our errors up to twofold.", "series": ["The Au–K system: Hall coefficients", "Crystals in P6/mmm with 2+3 Au and 1 X in the primitive cell: Hall coefficients"], "with_the_phonons'_scattering": "Its phonons weren't calculated, so its stability is unchecked too.", "Hall_coefficient_at_295_K_for_assumed_scattering_1e-10_m3_C": {"r²SCAN": {"equal_mean_free_paths": {"field along a": -2.22, "field along c": -4.43, "mean": -2.96}, "equal_relaxation_times": {"field along a": -0.671, "field along c": -3.28, "mean": -1.54}}, "PBEsol": {"equal_mean_free_paths": {"field along a": -2.03, "field along c": -4.14, "mean": -2.73}, "equal_relaxation_times": {"field along a": -0.328, "field along c": -2.98, "mean": -1.21}}, "LAK": {"equal_mean_free_paths": {"field along a": -2.06, "field along c": -4.05, "mean": -2.72}, "equal_relaxation_times": {"field along a": -0.855, "field along c": -3.33, "mean": -1.68}}, "HSE06": {"equal_mean_free_paths": {"field along a": -2.17, "field along c": -4.59, "mean": -2.98}, "equal_relaxation_times": {"field along a": -0.704, "field along c": -3.48, "mean": -1.63}}, "r²SCAN with spin–orbit coupling": {"equal_mean_free_paths": {"field along a": -1.41, "field along c": -4.14, "mean": -2.32}, "equal_relaxation_times": {"field along a": 0.278, "field along c": -2.88, "mean": -0.774}}}, "its_mean_for_equal_paths": {"sign": "All 5 methods with a value have it negative, though they share that assumption.", "range_across_methods_1e-10_m3_C": 0.66, "as_percent_of_their_mean_size": 24.0}, "from_that_mean": {"r²SCAN": {"sign": "as of electrons", "Hall_density_1e22_per_cm3": 2.11, "Hall_density_per_atom": 0.452, "Hall_mobility_for_each_nm_of_path_cm2_V_s": 1.71}, "PBEsol": {"sign": "as of electrons", "Hall_density_1e22_per_cm3": 2.28, "Hall_density_per_atom": 0.488, "Hall_mobility_for_each_nm_of_path_cm2_V_s": 1.56}, "LAK": {"sign": "as of electrons", "Hall_density_1e22_per_cm3": 2.29, "Hall_density_per_atom": 0.491, "Hall_mobility_for_each_nm_of_path_cm2_V_s": 1.62}, "HSE06": {"sign": "as of electrons", "Hall_density_1e22_per_cm3": 2.1, "Hall_density_per_atom": 0.449, "Hall_mobility_for_each_nm_of_path_cm2_V_s": 1.71}, "r²SCAN with spin–orbit coupling": {"sign": "as of electrons", "Hall_density_1e22_per_cm3": 2.69, "Hall_density_per_atom": 0.575, "Hall_mobility_for_each_nm_of_path_cm2_V_s": 1.27}}, "by_band_in_r²SCAN_for_equal_paths": {"about": "The bands near the Fermi level, upwards in energy, but for those with next to no part. Two that a screw axis sticks together on a face of the zone count as one.", "bands": [{"percent_of_the_conductivity": 51.9, "part_of_the_mean_Hall_coefficient_1e-10_m3_C": 1.09}, {"percent_of_the_conductivity": 45.8, "part_of_the_mean_Hall_coefficient_1e-10_m3_C": -3.08}, {"percent_of_the_conductivity": 2.3, "part_of_the_mean_Hall_coefficient_1e-10_m3_C": -0.965}]}, "magnetoresistance": {"about": "The rise of the resistivity in a field, in % and to no finer than 0.001, for equal paths. It depends only on the field times the path. A mean is over fields and currents along x, y and z. These values have no lab check.", "transverse_mean": {"r²SCAN": {"100 T nm": 2.2, "1000 T nm": 49.0}, "PBEsol": {"100 T nm": 2.2, "1000 T nm": 49.0}, "LAK": {"100 T nm": 2.3, "1000 T nm": 49.0}, "HSE06": {"100 T nm": 2.2, "1000 T nm": 48.0}, "r²SCAN with spin–orbit coupling": {"100 T nm": 1.9, "1000 T nm": 47.0}}, "longitudinal_mean": {"r²SCAN": {"100 T nm": 1.1, "1000 T nm": 20.0}, "PBEsol": {"100 T nm": 1.0, "1000 T nm": 20.0}, "LAK": {"100 T nm": 1.1, "1000 T nm": 19.0}, "HSE06": {"100 T nm": 1.1, "1000 T nm": 19.0}, "r²SCAN with spin–orbit coupling": {"100 T nm": 0.9, "1000 T nm": 19.0}}, "in_r²SCAN_at_100_T_nm": {"field along x": {"current along x": 1.2, "current along y": 2.2, "current along z": 3.7}, "field along y": {"current along x": 2.2, "current along y": 1.2, "current along z": 3.8}, "field along z": {"current along x": 0.73, "current along y": 0.73, "current along z": 0.78}}}, "Fermi_surface": {"r²SCAN": {"rho_lambda_1e-16_ohm_m2": {"along a": 21.5, "along c": 12.4, "mean": 17.3}, "mean_speed_1e5_m_s": 10.9, "ballistic_conductance_1e15_S_m2": {"(0001)": 0.504, "(10-10)": 0.369, "(11-20)": 0.376, "(10-11)": 0.481}}, "PBEsol": {"rho_lambda_1e-16_ohm_m2": {"along a": 21.5, "along c": 12.9, "mean": 17.6}, "mean_speed_1e5_m_s": 10.3, "ballistic_conductance_1e15_S_m2": {"(0001)": 0.487, "(10-10)": 0.367, "(11-20)": 0.374, "(10-11)": 0.471}}, "LAK": {"rho_lambda_1e-16_ohm_m2": {"along a": 21.1, "along c": 12.0, "mean": 16.8}, "mean_speed_1e5_m_s": 11.1, "ballistic_conductance_1e15_S_m2": {"(0001)": 0.524, "(10-10)": 0.377, "(11-20)": 0.384, "(10-11)": 0.495}}, "HSE06": {"rho_lambda_1e-16_ohm_m2": {"along a": 21.4, "along c": 12.6, "mean": 17.4}, "mean_speed_1e5_m_s": 12.3, "ballistic_conductance_1e15_S_m2": {"(0001)": 0.498, "(10-10)": 0.369, "(11-20)": 0.374, "(10-11)": 0.477}}, "r²SCAN with spin–orbit coupling": {"rho_lambda_1e-16_ohm_m2": {"along a": 22.0, "along c": 13.7, "mean": 18.3}, "mean_speed_1e5_m_s": 10.2, "ballistic_conductance_1e15_S_m2": {"(0001)": 0.459, "(10-10)": 0.354, "(11-20)": 0.362, "(10-11)": 0.449}}}, "at_0_K": {"Hall_coefficient_1e-10_m3_C": {"r²SCAN": {"equal_mean_free_paths": {"field along a": -2.23, "field along c": -4.46, "mean": -2.97}, "equal_relaxation_times": {"field along a": -0.669, "field along c": -3.27, "mean": -1.53}}}, "largest_change_of_a_component_with_finer_meshes_and_sheets_in_r²SCAN": {"equal_mean_free_paths": {"1e-10_m3_C": 0.004, "percent_of_the_largest_component": 0.1}, "equal_relaxation_times": {"1e-10_m3_C": 0.002, "percent_of_the_largest_component": 0.1}}}, "copper_calculated_likewise": {"Hall_coefficient_at_295_K_1e-10_m3_C": {"with_the_phonons'_scattering": {"r²SCAN": -0.399, "PBEsol": -0.389, "RPBE": -0.477}, "equal_mean_free_paths": {"r²SCAN": -0.357, "PBEsol": -0.358, "LAK": -0.35, "HSE06": -0.375}, "equal_relaxation_times": {"r²SCAN": -0.452, "PBEsol": -0.453, "LAK": -0.444, "HSE06": -0.472}}, "transverse_magnetoresistance_at_100_T_nm_percent": {"r²SCAN": 0.027, "PBEsol": 0.027, "LAK": 0.027, "HSE06": 0.028}}, "structure_in_r²SCAN": {"conventional_cell": {"lengths_A": [5.7416, 5.7416, 4.4973], "angles_deg": [90.0, 90.0, 120.0]}, "primitive_vectors_A": [[5.7416, 0.0, 0.0], [-2.8708, 4.9724, 0.0], [0.0, 0.0, 4.4973]], "fractional_sites": [["K", 0.0, 0.0, 0.0], ["Au", 0.3333, 0.6667, 0.0], ["Au", 0.6667, 0.3333, 0.0], ["Au", 0.5, 0.0, 0.5], ["Au", 0.0, 0.5, 0.5], ["Au", 0.5, 0.5, 0.5]]}, "run_times": ["r²SCAN relaxation of the crystal, with a search for lower electronic states, in our DFT code (6 atoms): 152 s on 32 vCPUs (Intel Xeon).", "r²SCAN Fermi sheets at 295 K, with their orbits in a magnetic field, in our DFT code (6 atoms): 271 s on 16 vCPUs (Intel Xeon).", "r²SCAN Fermi sheets at 0 K, with their orbits in a magnetic field, in our DFT code, 2 runs (6 atoms): 27 to 72 s each on 16 vCPUs (AMD EPYC, Intel Xeon).", "PBEsol Fermi sheets at 295 K, with their orbits in a magnetic field, in our DFT code (6 atoms): 375 s on 16 vCPUs (Intel Xeon).", "LAK Fermi sheets at 295 K, with their orbits in a magnetic field, in our DFT code (6 atoms): 200 s on 16 vCPUs (AMD EPYC).", "HSE06 Fermi sheets at 295 K, with their orbits in a magnetic field, in our DFT code (6 atoms): 269 s on 16 vCPUs (AMD EPYC).", "r²SCAN with spin–orbit coupling Fermi sheets at 295 K, with their orbits in a magnetic field, in our DFT code, in which at least one calculation stopped for want of memory: 82 s on 16 vCPUs (Intel Xeon).", "r²SCAN with spin–orbit coupling Fermi sheets at 295 K, with their orbits in a magnetic field, in our DFT code (6 atoms): 73 s on 16 vCPUs (Intel Xeon).", "r²SCAN with spin–orbit coupling Fermi sheets at 295 K, for the sum over their triangles, in our DFT code (6 atoms): 57 s on 16 vCPUs (Intel Xeon)."]}